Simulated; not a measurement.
{"formula": "SbCl3F2", "space_group": "I-4", "property": "refractive index and optical absorption", "method": {"name": "r²SCAN+rVV10 by independent particles, moved to HSE06's gap, without excitons, local fields, phonons or spin–orbit coupling", "program": "dft", "known_error": "In our tests on three crystals of molecules or rare-gas atoms the refractive index was 6 to 9% too high, partly because their relaxed cells are denser than the measured ones."}, "notes": ["If p, d or f levels of Sb form a band edge, spin–orbit coupling mixes them, which can brighten a weak or forbidden transition, though not one that parity forbids, and can shrink the spread between polarisations.", "The onsets rest on HSE06's gap, which is too narrow in such crystals, and leave out excitons, which lower a real edge and so take back much of that error, or reverse it. In our two tests, that gap lay 0.3 and 0.4 eV above the measured edge of absorption.", "The remaining notes are on the crystal's structure and ground state.", "In a crystal of molecules, the gap in r²SCAN+rVV10 was typically 35 to 45% narrower than by G₀W₀ in our tests."], "values": {"refractive_index_at_long_wavelengths": 1.7, "electronic_permittivity": 2.89, "refractive_index_at_589_nm": 1.73, "refractive_index_at_589_nm_by_polarisation": {"across c": 1.73, "along c": 1.74}, "birefringence_at_long_wavelengths": 0.005, "birefringence_at_589_nm": 0.006, "abbe_number": 27, "onset_of_direct_absorption_at_1_per_μm_eV": 3.48, "onset_above_band_gap_eV": 0.12, "onset_of_direct_absorption_at_10_per_μm_eV": 4.95, "direct_absorption_at_589_nm_per_μm": 0, "efficiency_of_an_ideal_solar_cell_0.5_μm_thick_by_direct_absorption_percent": 1.2}, "structure": {"cell": {"a": 12.787, "c": 7}, "sites": [["Sb", "8g", 0.0459, 0.2234, 0.0198], ["Cl", "8g", 0.04, 0.1838, 0.3403], ["Cl", "8g", 0.0649, 0.635, 0.0166], ["Cl", "8g", 0.1941, 0.7049, 0.4908], ["F", "8g", 0.0394, 0.2056, 0.7536], ["F", "8g", 0.0798, 0.8786, 0.0037]], "relaxed_in": "r²SCAN+rVV10", "starting_structure": "a measured one from the Crystallography Open Database"}, "ground_state": {"method": "r²SCAN+rVV10", "program": "dft", "energy_above_hull_meV_per_atom": 0, "magnetic_order": "none"}, "notes_on_the_results": {"notes": ["Every transition is moved up by 0.92 eV, which makes the least direct gap 3.42 eV, as in HSE06. The band gap in HSE06 is 3.36 eV, and without phonons nothing is absorbed between the two.", "The transition across r²SCAN+rVV10's least direct gap, at Γ, is weak: its Kane energy 2|p|²/m is 0.51 eV, as a mean over polarisations (0.77 across c and 0.00 along c). That is summed over the 3 transitions within about 0.03 eV of the lowest. The first transition at that point whose mean Kane energy is 1 eV or more lies 3.00 eV higher.", "Some polarisation reaches 1 per μm at 3.45 eV, and at 3.65 eV all of them do, a spread of 0.19 eV. By axis, it is first reached at 3.45 eV across c and 3.65 eV along c.", "Up to 10 eV, the mean ε₂, smoothed by 0.1 eV, has 5 peaks, of which the lowest in energy and the most prominent are 1.3 at 5.5 eV, 1.4 at 6.5 eV, 1.5 at 7.2 eV and 4.3 at 9.7 eV.", "The remaining notes are on the crystal's structure and ground state.", "Its volume ends 8% smaller and its cell's c ends 8% shorter than in the measured structure from which it began. The calculation leaves out thermal and zero-point expansion."]}, "run_times": {"this_property": ["HSE06 single point with band energies (24 atoms, 24 k-points, bands at 1 k-point): 32 s on 32 vCPUs (Intel Xeon).", "r²SCAN+rVV10 single point with independent-particle optics (24 atoms, 32 k-points, 16-point k-mesh for the optics, 205 bands, k·p interpolation between the k-points): 2.2 min on 4 vCPUs (Intel Xeon).", "r²SCAN+rVV10 single point with independent-particle optics (24 atoms, 32 k-points, 1 k-point for the optics, 47 empty bands): 2.0 min on 4 vCPUs (Intel Xeon).", "Together these used 34 vCPU-minutes."]}}